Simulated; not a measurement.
{"formula": "Na5MnO4", "space_group": "Pmn2_1", "property": "orbital make-up of the electronic states", "method": {"name": "r²SCAN+U (U = 1.7 eV on Mn), with Löwdin's projections of the states", "program": "our DFT code", "known_error": "In our tests on eleven compounds of Cr to Ni, VASP's U, which acts on other orbitals than our DFT code's, gave the d states 1 to 9 points more of the valence edge, in one made the lowest empty state another band's, and moved the d states' centre up by up to 0.4 eV and the anion's p down by up to 0.6 in the five where those were compared, while another choice of orbitals often changes a share by 10 to 60% of itself."}, "notes": ["Our DFT code projects the states on free atoms' orbitals, made orthogonal by Löwdin's method, and our own script averages over energy, so counts and shares are approximate.", "A shell's centre is the mean energy of the middle 80% of its filled states, over all its element's atoms, and its marks are the means around their 10% and 90% points. Its count includes its share of the bonds, so a formally empty shell has one too.", "What a shell has below the lowest energy that is counted, as in the 2s bands of N, O and F, is left out, so its count can be short.", "Energies are from the valence-band top, and states are counted down to −12 eV. A shell may have gaps between its marks, so its centre is a mean and needn't be a level. Weight in a distant band can pull a mark far out, and the centre too.", "The U lowers the filled states of the shell that it acts on and raises the empty ones, so these figures depend on its size.", "The shares of the highest filled and the lowest empty state are means over any states that are degenerate with them. Those within 0.3 eV can differ, since a flatter band nearby can outweigh that state.", "The rest of the states lies in shells that aren't named, such as most elements' outer s, or in no orbital, as between the atoms. Most metals' empty p shells aren't projected on, so their neighbours' counts and shares take in part of that weight.", "The remaining notes are on the crystal's structure and ground state.", "In our tests on oxides, the gap in r²SCAN with a U missed measured ones by 0.5 eV on average, and was about as often too wide as too narrow.", "r²SCAN+U can choose the wrong magnetic order, or give one to a crystal that really has none."], "caution": "The crystal's structure or ground state is in some doubt; see the notes after the results.", "values": {"filled_shells": {"Mn 3d": {"electrons_per_atom": 5.0, "centre_eV": -3.13, "lower_mark_eV": -4.6, "upper_mark_eV": -0.3}, "O 2p": {"electrons_per_atom": 5.3, "centre_eV": -2.26, "lower_mark_eV": -3.8, "upper_mark_eV": -0.8}}, "shares_within_0.3_eV_of_the_valence_band_top_percent": {"O 2p": 61, "Mn 3d": 34, "the rest": 5}, "shares_within_0.3_eV_of_the_conduction_band_bottom_percent": {"Mn 3d": 49, "O 2p": 39, "the rest": 12}, "shares_of_the_highest_filled_state_percent": {"O 2p": 64, "Mn 3d": 32, "the rest": 4}, "shares_of_the_lowest_empty_state_percent": {"Mn 3d": 47, "O 2p": 36, "the rest": 17}}, "structure": {"cell": {"a": 7.74, "b": 5.981, "c": 5.775}, "sites": [["Na", "2a", 0, 0.1779, 0], ["Na", "4b", 0.1781, 0.5715, 0.3024], ["Na", "4b", 0.1988, 0.1063, 0.4922], ["Mn", "2a", 0, 0.6728, 0.7441], ["O", "2a", 0, 0.3744, 0.6226], ["O", "2a", 0, 0.7865, 0.0504], ["O", "4b", 0.2253, 0.7567, 0.6446]], "relaxed_in": "r²SCAN+U (U = 1.7 eV on Mn)", "starting_structure": "a calculated one from the Materials Project"}, "ground_state": {"method": "r²SCAN+U", "program": "our DFT code", "energy_above_hull_meV_per_atom": 21, "magnetic_order": "antiferromagnetic"}, "notes_on_the_results": {"notes": ["The remaining notes are on the crystal's structure and ground state.", "The electrons with a U may settle in several states, and this is the lowest that a search found in this cell."]}, "run_times": {"this_property": ["Our DFT code, r²SCAN+U single point with density of states (40 atoms, 60 k-points, 350-point k-mesh for the density of states, spin-polarised): 3.2 min on 16 vCPUs (AMD EPYC)."]}}